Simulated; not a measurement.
{"formula": "C10H10N4NiS4", "space_group": "C2/c", "property": "effective masses", "method": {"name": "r²SCAN+rVV10 without spin–orbit coupling or phonons, as the bare bands' conductivity masses, averaged over each edge's carriers at 300 K", "program": "The DFT code and BoltzTraP2 26.3.1"}, "notes": ["A carrier's mass is the harmonic mean over directions.", "The distance to the next band is the least at one k-point, among the states within 0.1 eV of the edge.", "A density-of-states mass gives the effective density of states at 300 K, and can lie under the conductivity mass where a band isn't parabolic.", "Values are capped at 50 mₑ. A heavier mass is only rough, and the interpolation's noise can make it far too light.", "Coordinates of k are in the reciprocal axes of the conventional cell."], "caution": "Some of these results are doubtful; see the notes after them.", "structure": {"cell": {"a": 15.17, "b": 13.495, "c": 7.185, "beta": 104.61}, "sites": [["Ni", "4e", 0, 0.1739, 0.25], ["C", "8f", 0.0468, 0.3935, 0.2809], ["C", "8f", 0.0491, 0.0478, 0.7587], ["C", "8f", 0.0505, 0.2263, 0.7939], ["C", "8f", 0.0981, 0.4817, 0.3063], ["C", "8f", 0.1917, 0.1341, 0.7934], ["N", "8f", 0.0935, 0.1326, 0.7656], ["N", "8f", 0.1418, 0.4467, 0.824], ["H", "8f", 0.0663, 0.2405, 0.949], ["H", "8f", 0.0819, 0.2848, 0.7281], ["H", "8f", 0.2123, 0.2096, 0.7731], ["H", "8f", 0.2108, 0.0856, 0.6884], ["H", "8f", 0.2261, 0.108, 0.9378], ["S", "8f", 0.1037, 0.0629, 0.2736], ["S", "8f", 0.1052, 0.2823, 0.3253]], "relaxed_in": "r²SCAN+rVV10", "starting_structure": "a measured one from the Crystallography Open Database"}, "values": {"electron_mass_mₑ": "over 50", "electron_masses_by_direction_mₑ": {"along b": "over 50", "along c": "over 50", "normal to the bc plane": "over 50"}, "electron_density_of_states_mass_mₑ": 27, "effective_density_of_conduction_states_at_300_K_per_cm3": 3.5e+21, "conduction_bottom_at": "near k = (0.4, 0, −0.45)", "distance_to_the_next_conduction_band_eV": 0.0, "hole_mass_mₑ": 7.0, "hole_masses_by_direction_mₑ": {"along b": 3.6, "at 16° from [101]": 11, "at 24° from [10−1]": 17}, "hole_density_of_states_mass_mₑ": 5.6, "effective_density_of_valence_states_at_300_K_per_cm3": 3.3e+20, "valence_top_at": "zone-boundary point k = (1, 0, 0)", "distance_to_the_next_valence_band_eV": 0.0}, "ground_state": {"method": "r²SCAN+rVV10", "program": "dft", "energy_above_hull_meV_per_atom": 249, "magnetic_order": "none"}, "notes_on_the_results": {"notes": ["Electrons, whose edge lies at a point near k = (0.4, 0, −0.45): 57 mₑ along b, 85 along c and 550 normal to the bc plane, with a harmonic mean of 97. Their density-of-states mass, with all bands and valleys, is 26.8 mₑ. Two bands meet at the edge, to within 5 meV.", "HSE06 puts the conduction bottom at zone-boundary point k = (1, 0, 0), so the electrons' masses may differ from these.", "The remaining notes are on the crystal's structure and ground state.", "Its volume ends 5% smaller than in the measured structure from which it began. The calculation leaves out thermal and zero-point expansion.", "In our tests on crystals of molecules, so narrow a gap in r²SCAN+rVV10 was typically 40 to 50% narrower than HSE06's."], "on_the_method": {"known_error": "We have no test on crystals of molecules or on bands as narrow as its electrons' and holes', whose masses depend strongly on the functional, and whose real carriers often hop as small polarons."}}, "run_times": {"this_property": ["r²SCAN+rVV10 single point with band energies, 6 runs (58 atoms, 18 k-points): from 8 s (bands at 1 k-point) to 2.2 min (bands at 320 k-points) on 16 vCPUs, summing to 6.0 min.", "BoltzTraP2, band interpolation and Boltzmann transport (58 atoms, 5 bands, 173 irreducible k-points): 3 s on 4 vCPUs (AMD EPYC).", "Together these used 96 vCPU-minutes."]}}